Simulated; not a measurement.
{"formula": "Mn2HfTe4", "space_group": "C2/m", "property": "refractive index and optical absorption", "method": {"name": "r²SCAN+rVV10 by independent particles, moved to HSE06's gap, without excitons, local fields, phonons or spin–orbit coupling", "program": "dft", "known_error": "Our tests don't cover a spectrum that fails its checks."}, "notes": ["HSE06 can hold up moments and open a false gap in a compound that is really a metal, as many with one d electron or a mixed valence are.", "Coordinates of k are in the reciprocal axes of the conventional cell.", "The remaining notes are on the crystal's structure and ground state.", "r²SCAN+rVV10 can choose the wrong magnetic order, or give one to a crystal that really has none."], "caution": "Some of these results are doubtful; see the notes after them.", "structure": {"cell": {"a": 14.622, "b": 4.045, "c": 7.173, "beta": 117.59}, "sites": [["Mn", "4i", 0.2598, 0, 0.3059], ["Hf", "2a", 0, 0, 0], ["Te", "4i", 0.1124, 0, 0.4475], ["Te", "4i", 0.3654, 0, 0.0301]], "relaxed_in": "r²SCAN+rVV10", "starting_structure": "a calculated one from the Alexandria database"}, "values": {"refractive_index_at_589_nm": null, "onset_of_direct_absorption_at_1_per_μm_eV": null}, "ground_state": {"method": "r²SCAN+rVV10", "program": "dft", "energy_above_hull_meV_per_atom": 57, "magnetic_order": "antiferromagnetic"}, "notes_on_the_results": {"notes": ["The unshifted direct gap is under 0.15 eV. The dipoles grow as one over that gap, and a shift doesn't shrink them, so the absorption near the edge can be far too high. So none of the figures in these notes is given as a value.", "Optical spectrum by independent particles, in the DFT code with r²SCAN+rVV10, without excitons, local fields, phonons or spin–orbit coupling. Every transition is moved up by 0.23 eV, which makes the least direct gap 0.36 eV, as in HSE06. The band gap in HSE06 is 0.33 eV, and without phonons nothing is absorbed between the two.", "The transition across r²SCAN+rVV10's least direct gap, at the zone-boundary point k = (0, 0, 0.5), is allowed: its Kane energy 2|p|²/m is 1.27 eV, as a mean over polarisations. That is summed over the 2 transitions within about 0.03 eV of the lowest.", "Averaged over polarisations, absorption reaches 1 per μm (10⁴ cm⁻¹) at 0.36 eV, which is 0.03 eV above the band gap of 0.33 eV, and 10 per μm at 0.49 eV. At 589 nm (2.10 eV) it is 45 per μm.", "Some polarisation reaches 1 per μm at 0.36 eV, and at 0.63 eV all of them do, a spread of 0.27 eV. The first polarisation lies along a and the last nearly perpendicular to the ab plane, 87° apart.", "Up to 7 eV, the mean ε₂, smoothed by 0.1 eV, has peaks of 19 at 0.5 eV and 17 at 1.8 eV.", "With the ions held, the mean permittivity is 24.36 in the static limit, for a long-wave index of 4.94 and a birefringence of 1.764. At 589 nm the mean refractive index is 3.35 (3.50 at 48° from a, 3.27 at 20° from c and 3.40 along b), with a birefringence of 0.224. That photon's energy lies above the direct gap, so the index there is the real part of a complex one, and can change fast with the wavelength. The mean index doesn't rise from 656 nm to 486, where it is 3.99 and 2.96, so it has no Abbe number.", "Sunlight (AM1.5G) offers 68.4 mA/cm² above the band gap of 0.33 eV, of which a film 500 nm thick on a mirror, with no reflection at its front, absorbs 67.3. With only the radiative loss of a perfect absorber with that gap, the film's efficiency would be 6.2%.", "The shift exceeds the gap that it corrects, so the strength of the absorption near the edge is uncertain. In a magnet one shift for all transitions is crude, and those within an ion's own shell, which colour many such crystals, are missing. If p, d or f levels of Te form a band edge, spin–orbit coupling mixes them, which can shrink the spread between polarisations.", "The remaining notes are on the crystal's structure and ground state.", "Calculated moments can open a gap as narrow as this crystal's in one that is really a metal, as r²SCAN's do in TaSe₂, though a real gap may also be wider."]}, "run_times": {"this_property": ["HSE06 single point with band energies, 5 runs (7 atoms, 45 k-points, spin-polarised): from 35 s (bands at 6 k-points) to 50 s (bands at 11 k-points) on 16 vCPUs (AMD EPYC), summing to 3.6 min.", "PBEsol+U single point, 2 runs (7 atoms, 16 k-points, spin-polarised): 5 to 7 s each on 4 vCPUs (AMD EPYC).", "PBEsol+U search for the lowest filling of the orbitals (7 atoms, 16 k-points, spin-polarised, light settings): 7 s on 4 vCPUs (AMD EPYC).", "r²SCAN+rVV10 single point with independent-particle optics (7 atoms, 243 k-points, 110 bands, k·p interpolation between the k-points, spin-polarised): 60 s on 16 vCPUs (AMD EPYC).", "r²SCAN+rVV10 single point with independent-particle optics (7 atoms, 243 k-points, 1 k-point for the optics, 25 empty bands, spin-polarised): 67 s on 16 vCPUs (AMD EPYC).", "Together these used 92 vCPU-minutes."]}}